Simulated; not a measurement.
{"formula": "SrCo2Ge2", "space_group": "I4/mmm", "property": "surface energy and work function", "of": {"face": "(0 0 1)", "terminations": ["Ge, with 2 Co at 1.17 Å beneath it as cut", "Sr, with Ge at 1.50 Å beneath it as cut"]}, "method": {"name": "r²SCAN on a slab", "program": "dft", "known_error": "In our r²SCAN tests on four faces of Fe and Ni, work functions were 0.25 to 1.0 eV too low, and Fe's mean surface energy matched measurement; other magnets' are untested."}, "notes": ["The slab was started in the crystal's magnetic order, and no other was tried at the face.", "The surface stress is rough: in our test on one face of a metal, it went from 0.8 to 1.9 N/m with the mesh and the thickness.", "The moments are sizes, for each element's outermost atoms, however deep those lie. Each is within a sphere whose radius is about 0.4 of its atom's shortest bond, so a change in that bond at the face changes the value by that alone.", "The slab's two sides differ, so its energy and stress are their means, and any pair of numbers is in the order of the terminations.", "The slab is bare and stoichiometric. A learned potential (PET-OMat) chose its cut and starting positions, from which r²SCAN relaxed it, with its middle held. A reconstruction may have been missed, and no other thickness was tried.", "The remaining notes are on the crystal's structure and ground state.", "r²SCAN can give a metal moments that are too large, or that the real one lacks, and can choose the wrong order."], "caution": "The crystal's structure or ground state is in some doubt; see the notes after the results.", "structure": {"cell": {"a": 4.095, "c": 10.686}, "sites": [["Sr", "2a", 0, 0, 0], ["Co", "4d", 0, 0.5, 0.25], ["Ge", "4e", 0, 0, 0.3599]], "relaxed_in": "r²SCAN", "starting_structure": "a calculated one from the Materials Project", "slab": {"atoms": 20, "thickness_A": 10.7, "surface_cell": {"a": 5.81, "b": 5.77, "gamma": 90.0}}}, "values": {"mean_surface_energy_J_per_m2": 1.13, "work_function_eV": [4.85, 2.67], "mean_tensile_surface_stress_averaged_over_directions_N_per_m": 0.8, "outer_atoms_move_out_from_slab_middle_A": [{"Ge": -0.16}, {"Sr": -0.14}], "moment_within_spheres_of_topmost_atoms_μB": [{"Co": 1.05}, {"Co": 1.42}], "their_moment_within_spheres_in_the_crystal_μB": [{"Co": 1.34}, {"Co": 1.34}]}, "ground_state": {"method": "r²SCAN", "program": "dft", "energy_above_hull_meV_per_atom": 0, "magnetic_order": "antiferromagnetic"}, "notes_on_the_results": {"notes": ["The cut breaks 23.9 Sr–Co (3.37 Å) and 23.9 Sr–Ge (3.25 to 3.27 Å) bonds per nm², for the two new faces together.", "Another cut of this face gives 1.05 J/m².", "The remaining notes are on the crystal's structure and ground state.", "In its magnetic order, a distortion strains the crystal by up to 0.3%, which is averaged out in the structure that is given."]}, "run_times": {"this_property": ["The learned potential PET-OMat, first guess at the structure, which DFT may not use (10 atoms): 10 s on 4 vCPUs (AMD EPYC).", "The learned potential PET-OMat, screening and relaxations of candidate slabs, 3 runs (at most 96 atoms): from 49 s (1 face) to 3.6 min (12 faces) on 16 vCPUs, summing to 5.3 min.", "r²SCAN relaxation in a fixed cell, 5 runs (spin-polarised, cell with vacuum): from 29 s (20 atoms, 49 k-points, 4 steps) to 5.6 min (30 atoms, 30 k-points, 8 steps) on 16 vCPUs (AMD EPYC), summing to 14 min.", "r²SCAN single point, 6 runs (spin-polarised): from 48 s (20 atoms, 100 k-points, cell with vacuum) to 4.8 min (30 atoms, 63 k-points, cell with vacuum) on 16 vCPUs, summing to 13 min.", "r²SCAN single point (10 atoms, 1,300 k-points, spin-polarised): 3.9 min on 4 vCPUs (Intel Xeon).", "r²SCAN single point (30 atoms, 63 k-points, spin-polarised, cell with vacuum): 7 s on one H100 GPU.", "Together these used 9.1 vCPU-hours and 7 s of an H100.", "These runs were for 5 cuts of its faces together."]}}